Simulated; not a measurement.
{"series": "SiCH2CHCH2*, on the clean faces of conductors", "what_changes": "the face", "about": "These values are gathered from the members' own records, and the series may have further members that aren't given here. A pair of members is compared in the methods that have both. The methods disagree on it if two put it in opposite orders, each by more than any stated margin, and it's otherwise too close to tell if one is within that margin. Signs are counted likewise. A percentage is null where the mean size is within the margin. Agreement between methods doesn't show that they're right.", "quantities": [{"quantity": "the energy of 3 CH4(g) + SiH4(g) → SiCH2CHCH2* + 5.5 H2(g), in eV", "methods_and_checks": ["Plane-wave PAW DFT. rev-vdW-DF2 made the structures and vibrations, from starts that learned potentials proposed, and r²SCAN+rVV10, optB88-vdW and RPBE are single points on those structures. optB88-vdW is close kin to rev-vdW-DF2, so their agreement shows little, and RPBE has no dispersion, so it binds large fragments too weakly. A star marks what is adsorbed. Each fragment is alone in its cell on a clean face, where a film that grows is crowded and rough. Energies are electronic, with no zero-point energy unless they say so. Against 9 binding energies of H, O and small molecules on Ru, Rh and Ir, derived from measurements, the mean absolute error was 0.33 eV (29% of the mean size) in rev-vdW-DF2, 0.49 (43%) in r²SCAN+rVV10, 0.33 (29%) in optB88-vdW and 0.29 (25%) in RPBE. In rev-vdW-DF2, all of them were too strong. RPBE's error is mostly that of NH₃ and two alkanes, which it binds too weakly or not at all. In rev-vdW-DF2, 7 differences between them of over 0.2 eV (0.61 on average) were 25% off, and 100% had the right sign. So rev-vdW-DF2 missed our pass mark (0.2 eV and 25%, with differences under 50% off and 85% right in sign). Trends between faces are barely tested. No measured case had a halogen, a precursor or a large ligand, or was on Mo or a compound."], "members": [{"member": "CoSi(100)", "rev-vdW-DF2": 1.48, "r²SCAN+rVV10": 1.74, "optB88-vdW": 1.66, "RPBE": 2.8}, {"member": "CoSi₂(110)", "rev-vdW-DF2": 1.73, "r²SCAN+rVV10": 1.85, "optB88-vdW": 1.94, "RPBE": 2.8}, {"member": "CoSi₂(111)", "rev-vdW-DF2": 2.02, "r²SCAN+rVV10": 2.07, "optB88-vdW": 2.19, "RPBE": 2.85}, {"member": "IrSi(011)", "rev-vdW-DF2": 1.13, "r²SCAN+rVV10": 1.34, "optB88-vdW": 1.24, "RPBE": 2.21}, {"member": "MnP-type RhSi(011)", "rev-vdW-DF2": 1.59, "r²SCAN+rVV10": 1.92, "optB88-vdW": 1.68, "RPBE": 2.65}, {"member": "NiSi(010)", "rev-vdW-DF2": 1.19, "r²SCAN+rVV10": 1.25, "optB88-vdW": 1.31, "RPBE": 2.55}, {"member": "NiSi(111)", "rev-vdW-DF2": 1.34, "r²SCAN+rVV10": 1.36, "optB88-vdW": 1.53, "RPBE": 2.6}, {"member": "NiSi₂(111)", "rev-vdW-DF2": 2.12, "r²SCAN+rVV10": 2.38, "optB88-vdW": 2.15, "RPBE": 3.3}, {"member": "PtSi(011)", "rev-vdW-DF2": 1.54, "r²SCAN+rVV10": 1.72, "optB88-vdW": 1.69, "RPBE": 2.67}, {"member": "δ-Ni₂Si(100)", "rev-vdW-DF2": 1.15, "r²SCAN+rVV10": 1.3, "optB88-vdW": 1.31, "RPBE": 2.34}], "agreement": {"margin": 0.05, "all methods but RPBE": {"on_each_member's_sign": {"agree": 10, "disagree": 0}, "on_each_pair's_order": {"agree": 36, "disagree": 2, "too_close_to_tell": 7}}, "all methods": {"on_each_member's_sign": {"agree": 10, "disagree": 0}, "on_each_pair's_order": {"agree": 31, "disagree": 4, "too_close_to_tell": 10}}, "r²SCAN+rVV10 against rev-vdW-DF2": {"on_each_member's_sign": {"agree": 10, "disagree": 0}, "on_each_pair's_order": {"agree": 38, "disagree": 2, "too_close_to_tell": 5}, "mean_difference": 0.164, "mean_absolute_difference_as_percent_of_the_mean_size": 10.7, "mean_absolute_difference_in_changes_between_members_as_percent_of_their_mean_size": 30.0}, "optB88-vdW against rev-vdW-DF2": {"on_each_member's_sign": {"agree": 10, "disagree": 0}, "on_each_pair's_order": {"agree": 39, "disagree": 0, "too_close_to_tell": 6}, "mean_difference": 0.141, "mean_absolute_difference_as_percent_of_the_mean_size": 9.2, "mean_absolute_difference_in_changes_between_members_as_percent_of_their_mean_size": 15.3}, "RPBE against rev-vdW-DF2": {"on_each_member's_sign": {"agree": 10, "disagree": 0}, "on_each_pair's_order": {"agree": 35, "disagree": 2, "too_close_to_tell": 8}, "mean_difference": 1.15, "mean_absolute_difference_as_percent_of_the_mean_size": 75.1, "mean_absolute_difference_in_changes_between_members_as_percent_of_their_mean_size": 42.8}}}]}